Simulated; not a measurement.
{"defect": "interstitial O", "place": "1.6 Å into the orthorhombic Hf₀.₅Zr₀.₅O₂ from interface 2, orthorhombic Hf₀.₅Zr₀.₅O₂(100) over amorphous SiO₂", "stack": "orthorhombic Hf₀.₅Zr₀.₅O₂(100) on amorphous SiO₂", "series": ["interstitial O in a stack of orthorhombic Hf₀.₅Zr₀.₅O₂(100) on amorphous SiO₂, by its depth at interface 2, orthorhombic Hf₀.₅Zr₀.₅O₂(100) over amorphous SiO₂"], "model": "The clean cell has 261 atoms and is 11.3 × 11.3 Å in the plane. It repeats 13 Å of orthorhombic Hf₀.₅Zr₀.₅O₂ and 13 Å of amorphous SiO₂, with no vacuum. The periodic stack has 13 Å of orthorhombic Hf₀.₅Zr₀.₅O₂(100), at its own lattice, and 13 Å of amorphous SiO₂, with two abrupt interfaces and no hydrogen. The crystal's longest axis is normal to the interfaces, so it is polarised along them, and not across them. The glass was melted and quenched between the crystal's faces, with springs to keep the crystal whole, on the learned potential NEP89, and then annealed on the learned potential PET-MAD, while a restraint kept the layers from polarising along the normal. This one was chosen from 8 that r²SCAN relaxed, by their energies, gaps, built-in fields and odd coordinations. It was made with Hf, of which Zr then replaced half, in an ordered pattern. r²SCAN aged it by keeping whichever of 252 local disturbances lowered it, and relaxed its atoms and its period. It is one model of many possible local structures.", "method": "Plane-wave PAW DFT in our DFT code, with waves that fade out about a cutoff of 510 eV and end at 561, the one k-point (¼, ¼, ¼) and 0.01 eV of Gaussian smearing. The meta-GGA r²SCAN and the screened hybrid HSE06 each relaxed all the atoms, at a fixed lattice. The learned potential PET-MAD, which knows no charge, relaxed 78 starts near this site and proposed 32 forms. Rough neutral single points, and then the relaxed states' orbitals, suggested which charges could be stable with the Fermi level between about -0.3 and 5.8 eV on HSE06's scale below. No charge past ±4 was tried, nor past ±2 in a cell that differs from the clean one only by an O atom or an added H. r²SCAN relaxed the likeliest forms, and some that were built by rule, with the charge +2, +1, 0, −1 or −2. In each charge that it held, it also relaxed any new form among the lowest two that another learned potential found from those forms and 32 or more distortions. That search had two rounds, whose starts and forms are counted together, repeats included. The second had more and other distortions, and handed up to twice as many forms to r²SCAN. HSE06 relaxed the lowest of them and further starts, with the charge +2, +1, 0, −1 or −2. Each charge's lowest state was then solved again, in every functional, with a free spin and a search for lower electronic states. A charge counts only if it stays at the defect. Its periodic images are removed by this study's own solution of Komsa and Pasquarello's model, with a Gaussian charge and a fitted dipole between layers of calculated permittivity, lined up at the far atoms. As a check, HSE06 relaxed each state again in a cell of twice the area, without that search. A layer's band edges are calculated apart, in the same functional on a k-mesh, and lined up by the potential at its inner atoms. They are the bulk material's, and lack a thin layer's confinement, though a monolayer's are those of the lone sheet. A crystal's have r²SCAN's shift from spin–orbit coupling, which nothing else has, and a glass's lie in the tails of its bands. No energy has vibrations or temperature.", "known_errors": "Against 10 measured levels of dangling bonds at Si and SiC under SiO₂, HSE06 was 0.58 eV off on average (28% of the gap). That failed our check, as it did no better between like cases than predicting no change. On Si its +1/0 levels were on average 0.31 eV too low (28%), and its 0/−1 levels 0.13 eV too high (12%). On SiC those of a C adatom over a second-layer C, which may not be the measured centre, were 2.01 eV too high (62%). Against 46 measured levels of main-group defects in bulk crystals, placed in the middle of such stacks' channels, HSE06 gave a value for 43, and was 0.13 eV off on average (7% of the gap). That missed our marks, but beat predicting no change between like cases. Against 24 measured levels of transition metals placed likewise, HSE06 was 0.18 eV off on average (13% of the gap). That passed our check. Against 9 measured levels in insulators, which are less surely assigned, HSE06 gave a value for 7, and was 0.54 eV off on average (8% of the insulator's calculated gap), mostly too low. That missed our marks, but beat predicting no change between like cases. Against 36 measured valence offsets at insulators, HSE06 was 0.73 eV off on average (36% of their size), mostly too low. That missed our marks, but beat predicting no change between like cases. HSE06's isotropic hyperfine couplings were a median of 22% from 9 measured ones. That missed our marks, but beat predicting no change between like cases. A 4×4 k-mesh moved r²SCAN's formation energies of seven defects by up to 0.03 eV (about 1%) in a stack on Si that is 12 Å wide, and a Si vacancy's by 0.18 eV (about 5%) in one of 11 Å. The search for forms had one round unless the method says two, and it can miss a lower one, above all in a glass. After one round, a harder search put some charge over 0.1 eV lower in r²SCAN in 18 of 70 random defects, by 0.55 eV on average (19% of those formation energies) and up to 1.3. After two, a third round did so in 8 of 50 others, by 0.47 eV on average (23% of those formation energies) and up to 1.0. A state with fewer than two unpaired electrons had our DFT code's light search for lower electronic states, and its standard one lowered none of 180 such states. In 139 defects, VASP's r²SCAN levels on the same structures differed by 0.02 eV on average (0.8% of the first layer's HSE06 gap).", "notes": ["In HSE06 these atoms have left their sites in the clean stack, by up to 1.6 Å: in charge −2, O95. The energies and levels of such a charge include that rearrangement.", "In charge −1 the atoms ended in different forms in HSE06 and r²SCAN, so part of their difference is one of structure.", "In HSE06's charge −1 and −2 the stack has rebonded well beyond the defect, and an atom over 5 Å away has moved by over 1 Å. Its energy and levels include that rearrangement.", "In HSE06's charge +2 two separate pairs of anions have bonded to each other (O53–O88 and O91–O262). A neutral interstitial makes one such peroxide, and the second takes the two holes. A level that makes it may be the stack's own, and the search reaches it beside only some defects.", "In HSE06's charge −1 and −2 the added atom has pushed one of the stack's own over 2 Å away. The place given is the added atom's, and the trap may lie several Å from it.", "In charge +2 it lies 4.1 Å into the orthorhombic Hf₀.₅Zr₀.₅O₂ from interface 2, orthorhombic Hf₀.₅Zr₀.₅O₂(100) over amorphous SiO₂."], "conventions": "Edges, levels and orbitals count from each functional's own valence edge of orthorhombic Hf₀.₅Zr₀.₅O₂, where that layer comes nearest to the defect. A formation energy has the Fermi level there, and exchanges atoms with O₂ molecules. Atoms keep their numbers in the clean stack. The near atoms' places count from the defect's centre, with z across the layers. Each is at its periodic image nearest that, so a bond may cross the cell's edge. An IAO charge is an atom's charge in our DFT code's intrinsic atomic orbitals. A distortion includes any shift of whole layers against each other, which so small a cell can exaggerate.", "band_edges_eV": {"HSE06": {"orthorhombic Hf₀.₅Zr₀.₅O₂": {"valence": 0.0, "conduction": 5.57}, "amorphous SiO₂": {"valence": -0.43, "conduction": 7.04}}, "HISS": {"orthorhombic Hf₀.₅Zr₀.₅O₂": {"valence": 0.0, "conduction": 6.44}, "amorphous SiO₂": {"valence": -0.46, "conduction": 8.09}}, "TASK": {"orthorhombic Hf₀.₅Zr₀.₅O₂": {"valence": 0.0, "conduction": 5.2}, "amorphous SiO₂": {"valence": -0.41, "conduction": 8.08}}, "r²SCAN": {"orthorhombic Hf₀.₅Zr₀.₅O₂": {"valence": 0.0, "conduction": 4.45}, "amorphous SiO₂": {"valence": -0.33, "conduction": 6.04}}, "G₀W₀ from HSE06, in the bulk crystal, on HSE06's scale, with no like correction to the defect's levels": {"known_error": "G₀W₀'s edges aren't shown to be better than the hybrids'. It has no vertex terms or vibrations, its gap of Si is 1.41 eV, or 26% over the 1.12 measured at room temperature, and a start from r²SCAN made seven crystals' gaps 6 to 15% narrower.", "orthorhombic Hf₀.₅Zr₀.₅O₂": {"valence": -0.77, "conduction": 5.62}}}, "lowest held charges as the Fermi level rises through the gap of orthorhombic Hf₀.₅Zr₀.₅O₂": {"HSE06": ["+2", "+1", "0", "−2"], "HISS": ["+2", "+1", "0", "−2"], "TASK": ["+1", "0", "−2"], "r²SCAN": ["+1", "0", "−2"]}, "charge_transition_levels": [{"charges": "+2/+1", "eV": {"HSE06": 0.68, "HISS": 1.18, "TASK": -0.46, "r²SCAN": -0.23}, "against orthorhombic Hf₀.₅Zr₀.₅O₂": {"in the gap": ["HSE06", "HISS"], "under the valence edge": ["TASK", "r²SCAN"]}, "in_HSE06": {"both_charges_can_be_the_lowest": true, "mass_weighted_distortion_angstrom_root_u": 17.3, "note": "The two charges differ in their bonds, so the distortion and any relaxation energy include that rebonding, which may have a barrier.", "from the edges of orthorhombic Hf₀.₅Zr₀.₅O₂, eV": {"over_valence": 0.68, "under_conduction": 4.88}, "from the edges of amorphous SiO₂, eV": {"over_valence": 1.11, "under_conduction": 6.36}, "at the fixed atoms of charge +2": {"vertical_level_eV": 5.26, "relaxation_energy_eV": 4.58}, "eV in a cell of twice the area": 0.67}}, {"charges": "+1/0", "eV": {"HSE06": 1.03, "HISS": 1.48, "TASK": 0.46, "r²SCAN": 0.36}, "against orthorhombic Hf₀.₅Zr₀.₅O₂": {"in the gap": ["HSE06", "HISS", "TASK", "r²SCAN"]}, "in_HSE06": {"both_charges_can_be_the_lowest": true, "mass_weighted_distortion_angstrom_root_u": 4.1, "from the edges of orthorhombic Hf₀.₅Zr₀.₅O₂, eV": {"over_valence": 1.03, "under_conduction": 4.54}, "from the edges of amorphous SiO₂, eV": {"over_valence": 1.46, "under_conduction": 6.01}, "at the fixed atoms of charge +1": {"vertical_level_eV": 2.63, "relaxation_energy_eV": 1.6}, "at the fixed atoms of charge 0": {"vertical_level_eV": 0.01}, "eV in a cell of twice the area": 0.95}}, {"charges": "0/−1", "eV": {"HSE06": 2.86, "HISS": 3.32, "TASK": 2.45, "r²SCAN": 1.83}, "against orthorhombic Hf₀.₅Zr₀.₅O₂": {"in the gap": ["HSE06", "HISS", "TASK", "r²SCAN"]}, "in_HSE06": {"both_charges_can_be_the_lowest": false, "mass_weighted_distortion_angstrom_root_u": 24.8, "note": "The two charges differ in their bonds, so the distortion and any relaxation energy include that rebonding, which may have a barrier.", "from the edges of orthorhombic Hf₀.₅Zr₀.₅O₂, eV": {"over_valence": 2.86, "under_conduction": 2.7}, "from the edges of amorphous SiO₂, eV": {"over_valence": 3.29, "under_conduction": 4.18}, "eV in a cell of twice the area": 2.76}}, {"charges": "0/−2", "eV": {"HSE06": 2.14, "HISS": 2.67, "TASK": 1.68, "r²SCAN": 1.33}, "against orthorhombic Hf₀.₅Zr₀.₅O₂": {"in the gap": ["HSE06", "HISS", "TASK", "r²SCAN"]}, "in_HSE06": {"both_charges_can_be_the_lowest": true, "mass_weighted_distortion_angstrom_root_u": 21.9, "note": "The two charges differ in their bonds, so the distortion and any relaxation energy include that rebonding, which may have a barrier.", "from the edges of orthorhombic Hf₀.₅Zr₀.₅O₂, eV": {"over_valence": 2.14, "under_conduction": 3.43}, "from the edges of amorphous SiO₂, eV": {"over_valence": 2.57, "under_conduction": 4.9}, "eV in a cell of twice the area": 2.1}}, {"charges": "−1/−2", "eV": {"HSE06": 1.42, "HISS": 2.02, "TASK": 0.91, "r²SCAN": 0.84}, "against orthorhombic Hf₀.₅Zr₀.₅O₂": {"in the gap": ["HSE06", "HISS", "TASK", "r²SCAN"]}, "in_HSE06": {"both_charges_can_be_the_lowest": false, "mass_weighted_distortion_angstrom_root_u": 11.2, "note": "The two charges differ in their bonds, so the distortion and any relaxation energy include that rebonding, which may have a barrier.", "from the edges of orthorhombic Hf₀.₅Zr₀.₅O₂, eV": {"over_valence": 1.42, "under_conduction": 4.15}, "from the edges of amorphous SiO₂, eV": {"over_valence": 1.85, "under_conduction": 5.62}, "at the fixed atoms of charge −1": {"vertical_level_eV": 3.49, "relaxation_energy_eV": 2.07}, "eV in a cell of twice the area": 1.44}}], "U = E(q+1) + E(q−1) − 2E(q), in eV, by q": {"+1": {"HSE06": 0.35, "HISS": 0.3, "TASK": 0.92, "r²SCAN": 0.59}, "0": {"HSE06": 1.83, "HISS": 1.84, "TASK": 1.99, "r²SCAN": 1.46}, "−1": {"HSE06": -1.45, "HISS": -1.3, "TASK": -1.54, "r²SCAN": -0.98}}, "charge_states": [{"charge": "+2", "formation_energy_eV": {"HSE06": -0.76, "HISS": -1.73, "r²SCAN": 0.68}, "in_HSE06": {"net_spin_moment_mu_B": 0, "atoms": [{"atom": "O262", "bonds_angstrom": {"O91": 1.448, "Hf20": 2.107, "Zr14": 2.27, "Hf29": 2.775}, "bond_angles_degrees": [69.2, 100.7, 107.6, 111.0, 119.6, 143.0], "iao_charge": -0.42}, {"atom": "Hf20", "bonds_angstrom": {"O113": 2.062, "O75": 2.065, "O91": 2.089, "O104": 2.097, "O262": 2.107, "O65": 2.129, "O60": 2.15}, "iao_charge": 1.48, "iao_charge_in_the_clean_stack": 1.53}, {"atom": "O88", "bonds_angstrom": {"O53": 1.441, "Zr25": 2.175, "Zr14": 2.214, "Hf16": 2.332}, "bond_angles_degrees": [65.8, 74.7, 106.2, 108.1, 119.2, 145.7], "iao_charge": -0.4, "iao_charge_in_the_clean_stack": -0.81}], "new_bonds_angstrom": {"Zr14–O262": 2.27, "Hf16–O88": 2.33, "Hf20–O262": 2.11, "Hf29–O262": 2.78, "O53–O88": 1.44, "O91–O262": 1.45}, "broken_bonds_angstrom": {"Hf20–O88": 3.56}, "largest_move_of_a_host_atom_angstrom": {"within 5 Å": 1.31, "beyond": 0.14}, "included_correction_for_periodic_images_eV": 0.03, "near_atoms_angstrom": {"O248": [-0.45, -0.1, -1.21], "O91": [-0.04, -0.53, 1.5], "Hf9": [0.61, -1.81, -0.73], "O122": [1.39, 1.91, 0.21], "Zr4": [-0.39, 2.26, -0.7], "O113": [-1.86, 1.52, 0.87], "O112": [2.4, -0.77, 0.86], "Si170": [-1.74, 0.14, -2.19], "O123": [-1.09, -2.66, 0.19], "O262": [-0.52, -1.53, 2.43], "Zr13": [1.91, 0.97, 2.08], "Hf20": [-1.78, 0.16, 2.42], "O188": [2.28, -0.93, -1.82], "O200": [-2.22, 1.6, -1.64], "O208": [0.46, 2.08, -2.52], "O102": [1.3, -3.02, 0.93], "O104": [-3.15, -0.73, 1.1], "O60": [-0.47, 0.28, 4.12], "Zr14": [-0.42, -3.72, 1.87], "O75": [-2.43, 1.82, 3.46], "O65": [-3.35, -0.58, 3.65], "O88": [-2.2, -3.31, 3.13], "Hf29": [0.69, -1.24, 4.91], "Zr25": [-2.97, -2.22, 4.85], "Hf16": [-3.92, -4.64, 2.28], "O53": [-2.66, -4.32, 4.04]}}, "change of HSE06's formation energy in a cell of twice the area, eV": 0.05, "higher_forms_without_the_electronic_search": {"HSE06": [{"eV_higher": 0.12, "net_spin_moment_mu_B": 0, "new_bonds_angstrom": {"Zr14–O262": 2.39, "O91–O262": 1.4, "O102–O262": 1.44}, "broken_bonds_angstrom": {"Zr3–O102": 3.18, "Hf9–O112": 3.33, "Hf10–O114": 3.17}}], "r²SCAN": [{"eV_higher": 0.05, "net_spin_moment_mu_B": 0, "new_bonds_angstrom": {"Zr14–O262": 2.38, "O91–O262": 1.42, "O102–O262": 1.49}, "broken_bonds_angstrom": {"Zr3–O102": 3.14, "Hf9–O112": 3.33, "Hf10–O114": 3.18}}, {"eV_higher": 0.28, "net_spin_moment_mu_B": 0, "new_bonds_angstrom": {"Hf9–O262": 2.32, "O91–O262": 1.32}, "broken_bonds_angstrom": {"Hf9–O91": 3.38}}, {"eV_higher": 1.0, "net_spin_moment_mu_B": 0, "new_bonds_angstrom": {"Zr4–O91": 2.39, "Zr5–O248": 2.3, "Hf9–O262": 2.25, "Zr14–O53": 2.49, "O102–O262": 1.44, "O123–O262": 1.49}, "broken_bonds_angstrom": {"Zr2–O188": 2.83, "Zr4–O248": 3.35, "Hf9–O91": 3.67, "Hf9–O102": 3.17, "Hf9–O112": 3.47}}]}}, {"charge": "+1", "formation_energy_eV": {"HSE06": -0.08, "HISS": -0.56, "r²SCAN": 0.45}, "in_HSE06": {"net_spin_moment_mu_B": 1, "atoms": [{"atom": "O262", "bonds_angstrom": {"O91": 1.31, "Hf9": 2.341, "Zr4": 2.51}, "bond_angles_degrees": [110.3, 112.5, 137.1], "iao_charge": -0.12}, {"atom": "O91", "bonds_angstrom": {"O262": 1.31, "Hf20": 2.216, "Zr13": 2.429}, "bond_angles_degrees": [104.9, 117.6, 119.1], "iao_charge": -0.3, "iao_charge_in_the_clean_stack": -0.78}, {"atom": "Zr4", "bonds_angstrom": {"O122": 2.027, "O208": 2.027, "O109": 2.145, "O200": 2.16, "O143": 2.18, "O113": 2.234, "O262": 2.51}, "iao_charge": 1.64, "iao_charge_in_the_clean_stack": 1.66}, {"atom": "O248", "bonds_angstrom": {"Si170": 1.614, "Hf9": 2.111, "Zr5": 2.235}, "bond_angles_degrees": [97.0, 102.3, 160.6], "iao_charge": -0.84, "iao_charge_in_the_clean_stack": -0.85}, {"atom": "Hf9", "bonds_angstrom": {"O230": 1.987, "O123": 2.056, "O248": 2.111, "O188": 2.169, "O139": 2.224, "O102": 2.251, "O262": 2.341}, "iao_charge": 1.61, "iao_charge_in_the_clean_stack": 1.64}, {"atom": "O112", "bonds_angstrom": {"Zr2": 1.93, "Hf18": 2.098, "Zr13": 2.145}, "bond_angles_degrees": [109.0, 114.7, 120.1], "iao_charge": -0.73, "iao_charge_in_the_clean_stack": -0.77}], "new_bonds_angstrom": {"Zr4–O262": 2.51, "Zr5–O248": 2.24, "Hf9–O262": 2.34, "O91–O262": 1.31}, "broken_bonds_angstrom": {"Zr4–O248": 3.62, "Hf9–O91": 3.09, "Hf9–O112": 3.3}, "largest_move_of_a_host_atom_angstrom": {"within 5 Å": 1.38, "beyond": 0.5}, "hirshfeld_spins": {"O262": 0.58, "O91": 0.27}, "hyperfine_couplings_MHz": [{"atom": "O262", "isotope": "O-17", "isotropic": -61.1, "principal_values": [-284.0, 48.8, 51.7]}, {"atom": "O91", "isotope": "O-17", "isotropic": -23.4, "principal_values": [-127.8, 26.7, 30.9]}, {"atom": "O248", "isotope": "O-17", "isotropic": -12.5, "principal_values": [-29.3, -4.1, -3.9]}, {"atom": "Hf20", "isotope": "Hf-177", "isotropic": 15.4, "principal_values": [12.1, 12.2, 21.8]}], "localised_orbitals": [{"eV": 2.06, "spin": "down", "filling": 0.0, "share_on_the_near_atoms": 0.95, "largest_shares": {"O262": 0.55, "O91": 0.26}}], "included_correction_for_periodic_images_eV": 0.02, "near_atoms_angstrom": {"O262": [0.08, -0.07, 0.08], "O91": [0.07, -0.2, 1.38], "O248": [-1.3, -1.04, -1.63], "Hf9": [0.42, -2.1, -1.02], "Zr4": [-0.42, 2.31, -0.56], "O122": [1.4, 2.07, 0.29], "O113": [-1.89, 1.55, 0.93], "O112": [2.55, -0.63, 1.02], "O123": [-1.12, -2.67, 0.22], "O188": [2.15, -1.03, -1.77], "O200": [-2.12, 1.44, -1.57], "Hf20": [-1.85, 0.05, 2.47], "Zr13": [1.97, 1.1, 2.15], "O208": [0.42, 2.0, -2.38], "Si170": [-2.24, 0.03, -2.38], "O102": [1.25, -2.89, 0.92], "O104": [-3.18, -0.65, 0.98], "Zr5": [-2.94, -2.18, -0.62], "Zr2": [3.91, -0.31, -0.31], "O230": [-0.05, -2.81, -2.82], "O109": [-0.82, 3.89, 0.83], "Hf18": [2.71, -2.28, 2.32], "O139": [2.09, -3.5, -1.49], "O143": [-0.96, 3.91, -1.94]}}, "change of HSE06's formation energy in a cell of twice the area, eV": 0.04, "higher_forms_without_the_electronic_search": {"HSE06": [{"eV_higher": 0.14, "net_spin_moment_mu_B": 1, "new_bonds_angstrom": {"Hf9–O262": 2.4, "Hf20–O262": 2.23, "O91–O262": 1.29}, "broken_bonds_angstrom": {"Hf9–O91": 3.41}}], "r²SCAN": [{"eV_higher": 0.16, "net_spin_moment_mu_B": 1, "new_bonds_angstrom": {"Hf9–O262": 2.38, "Hf20–O262": 2.23, "O91–O262": 1.32}, "broken_bonds_angstrom": {"Hf9–O91": 3.41}}, {"eV_higher": 0.25, "net_spin_moment_mu_B": 1, "new_bonds_angstrom": {"Zr5–O262": 2.03, "Hf9–O262": 2.02, "Zr14–O262": 2.19, "Zr15–O95": 2.73, "Hf16–O123": 2.14, "O95–O123": 1.46}, "broken_bonds_angstrom": {"Hf9–O91": 2.92, "Hf9–O123": 4.36, "Zr14–O95": 3.18}}, {"eV_higher": 0.61, "net_spin_moment_mu_B": 1, "new_bonds_angstrom": {"Zr14–O262": 2.27, "Hf16–O88": 2.31, "Hf20–O262": 2.11, "Hf29–O262": 2.76, "O91–O262": 1.46}, "broken_bonds_angstrom": {"Hf20–O88": 3.24}}, {"eV_higher": 0.73, "net_spin_moment_mu_B": 1, "new_bonds_angstrom": {"Zr14–O262": 2.22, "Hf16–O88": 2.7, "Hf20–O262": 2.12, "Hf29–O262": 2.76, "O88–O262": 1.44}, "broken_bonds_angstrom": {"Hf20–O88": 2.95}}, {"eV_higher": 1.44, "net_spin_moment_mu_B": 1, "new_bonds_angstrom": {"Hf9–O262": 2.24, "Zr14–O262": 2.36, "O102–O262": 1.37}, "broken_bonds_angstrom": {"Hf9–O91": 3.19, "Hf9–O102": 3.09, "Hf9–O112": 3.35}}]}}, {"charge": "0", "formation_energy_eV": {"HSE06": 0.95, "HISS": 0.92, "r²SCAN": 0.81}, "in_HSE06": {"net_spin_moment_mu_B": 0, "atoms": [{"atom": "O262", "bonds_angstrom": {"O91": 1.43, "Hf9": 2.19, "Zr4": 2.289}, "bond_angles_degrees": [104.5, 114.4, 140.8], "iao_charge": -0.44}, {"atom": "Zr4", "bonds_angstrom": {"O122": 2.021, "O208": 2.039, "O200": 2.179, "O109": 2.197, "O113": 2.212, "O143": 2.248, "O262": 2.289}, "iao_charge": 1.66, "iao_charge_in_the_clean_stack": 1.66}, {"atom": "O248", "bonds_angstrom": {"Si170": 1.607, "Hf9": 2.132, "Zr5": 2.162}, "bond_angles_degrees": [99.1, 103.4, 155.0], "iao_charge": -0.84, "iao_charge_in_the_clean_stack": -0.85}, {"atom": "Hf9", "bonds_angstrom": {"O230": 2.026, "O123": 2.052, "O248": 2.132, "O262": 2.19, "O188": 2.206, "O102": 2.264, "O139": 2.302}, "iao_charge": 1.65, "iao_charge_in_the_clean_stack": 1.64}, {"atom": "O91", "bonds_angstrom": {"O262": 1.43, "Hf20": 2.13, "Zr13": 2.21}, "bond_angles_degrees": [111.5, 112.8, 125.8], "iao_charge": -0.43, "iao_charge_in_the_clean_stack": -0.78}, {"atom": "O112", "bonds_angstrom": {"Zr2": 1.924, "Hf18": 2.092, "Zr13": 2.153}, "bond_angles_degrees": [108.5, 113.1, 123.4], "iao_charge": -0.72, "iao_charge_in_the_clean_stack": -0.77}], "new_bonds_angstrom": {"Zr4–O262": 2.29, "Zr5–O248": 2.16, "Hf9–O262": 2.19, "O91–O262": 1.43}, "broken_bonds_angstrom": {"Zr4–O248": 3.65, "Hf9–O91": 3.07, "Hf9–O112": 3.17}, "largest_move_of_a_host_atom_angstrom": {"within 5 Å": 1.53, "beyond": 0.48}, "localised_orbitals": [{"eV": 0.12, "spin": "both", "filling": 1.0, "share_on_the_near_atoms": 0.52, "largest_shares": {"O262": 0.24, "O230": 0.1, "O91": 0.09, "O122": 0.05}}], "included_correction_for_periodic_images_eV": 0.0, "near_atoms_angstrom": {"O262": [0.0, 0.0, 0.0], "O91": [0.11, 0.0, 1.43], "Hf9": [0.4, -1.93, -0.94], "Zr4": [-0.41, 2.19, -0.54], "O248": [-1.41, -1.12, -1.73], "O122": [1.43, 2.15, 0.29], "O113": [-1.96, 1.56, 0.91], "O112": [2.57, -0.67, 1.0], "O123": [-1.13, -2.66, 0.21], "Hf20": [-1.78, 0.02, 2.4], "O188": [2.2, -0.98, -1.79], "O200": [-2.15, 1.4, -1.59], "Zr13": [1.93, 1.07, 2.1], "O208": [0.42, 1.96, -2.39], "O102": [1.22, -2.86, 0.96], "Si170": [-2.32, 0.01, -2.41], "O104": [-3.18, -0.67, 0.97], "Zr5": [-2.94, -2.19, -0.64], "O230": [0.03, -2.77, -2.75], "Zr2": [3.9, -0.27, -0.33], "O109": [-0.82, 3.84, 0.85], "Hf18": [2.71, -2.28, 2.32], "O139": [2.08, -3.44, -1.42], "O143": [-0.96, 3.87, -1.92]}}, "change of HSE06's formation energy in a cell of twice the area, eV": -0.03, "higher_forms_without_the_electronic_search": {"HSE06": [{"eV_higher": 0.06, "net_spin_moment_mu_B": 0, "new_bonds_angstrom": {"Zr5–O262": 2.02, "Hf9–O262": 2.02, "Zr14–O262": 2.18, "Zr15–O95": 2.77, "Hf16–O123": 2.14, "O95–O123": 1.42}, "broken_bonds_angstrom": {"Hf9–O123": 4.35, "Zr14–O95": 3.16}}], "r²SCAN": [{"eV_higher": 0.29, "net_spin_moment_mu_B": 0, "new_bonds_angstrom": {"Zr4–O91": 2.55, "Hf9–O262": 2.26, "Hf20–O262": 2.11, "O91–O262": 1.45}, "broken_bonds_angstrom": {"Hf9–O91": 3.18, "Hf10–O150": 3.07}}, {"eV_higher": 0.35, "net_spin_moment_mu_B": 0, "new_bonds_angstrom": {"Zr4–O91": 2.3, "Zr13–O262": 2.18, "Hf20–O262": 2.09, "O91–O262": 1.46}, "broken_bonds_angstrom": {"Zr4–O248": 2.87, "Hf9–O112": 3.08, "Zr13–O91": 2.99, "Hf20–O91": 2.85}}, {"eV_higher": 0.6, "net_spin_moment_mu_B": 0, "new_bonds_angstrom": {"Zr14–O262": 2.18, "Hf16–O88": 2.62, "Hf20–O262": 2.1, "Hf29–O262": 2.83, "O88–O262": 1.45}, "broken_bonds_angstrom": {"Hf20–O88": 3.03}}, {"eV_higher": 0.78, "net_spin_moment_mu_B": 0, "new_bonds_angstrom": {"Hf9–O262": 2.31, "Zr14–O53": 2.62, "Zr14–O262": 2.15, "Hf18–O262": 2.09, "O102–O262": 1.46}, "broken_bonds_angstrom": {"Hf9–O139": 3.42, "Zr14–O62": 2.86, "Zr14–O102": 3.15}}, {"eV_higher": 1.39, "net_spin_moment_mu_B": 0, "new_bonds_angstrom": {"Hf9–O262": 2.24, "Zr14–O262": 2.16, "O102–O262": 1.47}, "broken_bonds_angstrom": {"Hf9–O91": 2.9, "Hf9–O102": 3.12, "Hf9–O112": 3.22}}]}}, {"charge": "−1", "formation_energy_eV": {"HSE06": 3.81, "HISS": 4.25, "r²SCAN": 2.64}, "in_HSE06": {"net_spin_moment_mu_B": 1, "atoms": [{"atom": "O262", "bonds_angstrom": {"Hf9": 1.986, "Zr5": 2.037, "Zr14": 2.203}, "bond_angles_degrees": [105.9, 106.1, 146.0], "iao_charge": -0.76}, {"atom": "O230", "bonds_angstrom": {"Si153": 1.663}, "iao_charge": -0.53, "iao_charge_in_the_clean_stack": -0.9}, {"atom": "Zr1", "bonds_angstrom": {"O125": 2.021, "O227": 2.086, "O251": 2.098, "O150": 2.116, "O108": 2.167, "O111": 2.267, "O95": 2.288}, "iao_charge": 1.63, "iao_charge_in_the_clean_stack": 1.67}, {"atom": "O223", "bonds_angstrom": {"Si174": 1.595, "Hf6": 2.068, "Zr2": 2.438}, "bond_angles_degrees": [91.6, 106.2, 144.8], "iao_charge": -0.88, "iao_charge_in_the_clean_stack": -0.86}, {"atom": "Zr2", "bonds_angstrom": {"O124": 1.994, "O112": 2.056, "O261": 2.107, "O110": 2.204, "O201": 2.239, "O188": 2.286, "O223": 2.438}, "iao_charge": 1.68, "iao_charge_in_the_clean_stack": 1.65}, {"atom": "O99", "bonds_angstrom": {"Hf18": 1.985, "Hf7": 2.134, "Zr11": 2.196}, "bond_angles_degrees": [103.8, 122.2, 133.9], "iao_charge": -0.79, "iao_charge_in_the_clean_stack": -0.82}, {"atom": "Hf9", "bonds_angstrom": {"O262": 1.986, "O248": 2.058, "O112": 2.126, "O91": 2.143, "O102": 2.195, "O188": 2.235, "O139": 2.373}, "iao_charge": 1.57, "iao_charge_in_the_clean_stack": 1.64}, {"atom": "O123", "bonds_angstrom": {"Zr14": 1.994, "Hf16": 2.022, "Zr5": 2.217}, "bond_angles_degrees": [106.9, 110.2, 136.5], "iao_charge": -0.76, "iao_charge_in_the_clean_stack": -0.76}], "new_bonds_angstrom": {"Zr1–O95": 2.29, "Zr2–O223": 2.44, "Zr5–O262": 2.04, "Hf6–O125": 2.13, "Hf9–O262": 1.99, "Zr14–O262": 2.2, "Zr15–O95": 2.21, "Hf16–O123": 2.02}, "broken_bonds_angstrom": {"Zr1–O223": 3.73, "Zr2–O99": 3.16, "Hf9–O123": 4.37, "Hf9–O230": 3.1, "Hf10–O125": 3.24, "Zr14–O95": 4.06}, "largest_move_of_a_host_atom_angstrom": {"within 5 Å": 2.23, "beyond": 1.34}, "hirshfeld_spins": {"O230": 0.81}, "hyperfine_couplings_MHz": [{"atom": "O230", "isotope": "O-17", "isotropic": -40.6, "principal_values": [-305.2, 91.2, 92.3]}, {"atom": "O139", "isotope": "O-17", "isotropic": -39.0, "principal_values": [-76.6, -20.5, -19.9]}, {"atom": "Si153", "isotope": "Si-29", "isotropic": 34.5, "principal_values": [32.8, 34.9, 35.7]}, {"atom": "O257", "isotope": "O-17", "isotropic": 0.0, "principal_values": [-8.4, 4.2, 4.3]}], "localised_orbitals": [{"eV": 2.77, "spin": "down", "filling": 0.0, "share_on_the_near_atoms": 0.89, "largest_shares": {"O230": 0.77}}], "included_correction_for_periodic_images_eV": -0.02, "near_atoms_angstrom": {"O248": [-0.35, -0.07, -1.3], "O91": [0.23, -0.15, 1.41], "Hf9": [0.87, -1.35, -0.24], "Zr4": [-0.45, 2.15, -0.69], "O113": [-1.88, 1.4, 0.84], "O262": [-0.79, -2.36, 0.18], "O122": [1.41, 2.13, 0.19], "Si170": [-1.75, 0.01, -2.15], "O112": [2.61, -0.75, 0.81], "Hf20": [-1.64, 0.03, 2.41], "Zr13": [1.85, 1.02, 2.04], "O188": [2.35, -0.76, -1.81], "O200": [-2.27, 1.48, -1.71], "O208": [0.49, 2.08, -2.51], "O104": [-3.14, -0.79, 1.17], "O102": [1.41, -2.99, 1.11], "Zr5": [-2.79, -2.53, -0.13], "Hf6": [-3.76, 0.85, -0.19], "O139": [1.8, -3.17, -1.45], "O230": [-0.12, -2.68, -2.87], "Zr14": [-0.38, -3.44, 2.06], "Zr2": [4.07, -0.06, -0.47], "O110": [3.71, 1.49, 1.05], "O261": [3.56, 1.65, -1.6], "Hf18": [2.84, -2.3, 2.43], "O123": [-2.2, -3.96, 1.45], "O125": [-3.71, 2.99, -0.17], "O201": [4.29, -2.12, -1.33], "Si153": [0.06, -4.32, -3.05], "O99": [4.61, -2.44, 1.54], "O124": [-5.46, -0.5, 0.31], "Zr11": [-4.96, -1.25, 2.18], "O223": [-5.34, 1.06, -1.51], "Si174": [5.01, 2.1, -2.24], "O95": [-3.06, 5.18, 0.79], "O111": [4.81, 3.78, 0.9], "Hf7": [5.32, -3.5, -0.17], "O150": [-3.37, 5.19, -1.83], "O227": [5.07, 3.6, -1.7], "Hf16": [-3.84, -4.79, 2.3], "Zr1": [-4.88, 4.61, -0.47], "O251": [-5.47, -5.03, -1.57], "O108": [-5.47, -5.28, 1.04]}}, "change of HSE06's formation energy in a cell of twice the area, eV": -0.14, "higher_forms_without_the_electronic_search": {"HSE06": [{"eV_higher": 0.03, "net_spin_moment_mu_B": 1, "new_bonds_angstrom": {"Zr5–O262": 2.03, "Hf6–O125": 2.63, "Hf9–O262": 2.0, "Zr14–O262": 2.16, "Zr15–O95": 2.37, "Hf16–O123": 2.04}, "broken_bonds_angstrom": {"Hf9–O91": 2.88, "Hf9–O123": 4.34, "Zr14–O95": 3.45}}], "r²SCAN": [{"eV_higher": 0.11, "net_spin_moment_mu_B": 1, "new_bonds_angstrom": {"Zr1–O95": 2.31, "Zr2–O223": 2.44, "Zr5–O262": 2.04, "Hf6–O125": 2.14, "Hf9–O262": 1.98, "Zr14–O262": 2.21, "Zr15–O95": 2.22, "Hf16–O123": 2.02}, "broken_bonds_angstrom": {"Zr1–O223": 3.72, "Zr2–O99": 3.17, "Hf9–O123": 4.38, "Hf9–O230": 3.04, "Hf10–O125": 3.24, "Zr14–O95": 4.06}}, {"eV_higher": 0.27, "net_spin_moment_mu_B": 1, "new_bonds_angstrom": {"Zr1–O95": 2.41, "Zr5–O262": 2.06, "Hf6–O125": 2.12, "Hf9–O262": 2.01, "Zr14–O262": 2.14, "Zr15–O95": 2.19, "Hf16–O123": 2.02}, "broken_bonds_angstrom": {"Zr1–O223": 3.61, "Hf9–O91": 3.25, "Hf9–O123": 4.34, "Hf10–O125": 3.21, "Zr14–O95": 3.99}}, {"eV_higher": 0.56, "net_spin_moment_mu_B": 1, "new_bonds_angstrom": {"Zr4–O91": 2.28, "Hf9–O262": 2.16, "Zr14–O262": 2.39, "Hf20–O262": 2.07}, "broken_bonds_angstrom": {"Hf9–O91": 3.4, "Hf10–O150": 3.15}}]}}, {"charge": "−2", "formation_energy_eV": {"HSE06": 5.23, "HISS": 6.26, "r²SCAN": 3.48}, "in_HSE06": {"net_spin_moment_mu_B": 0, "atoms": [{"atom": "O262", "bonds_angstrom": {"Hf9": 1.997, "Zr5": 2.031, "Zr14": 2.128}, "bond_angles_degrees": [107.2, 112.2, 137.9], "iao_charge": -0.74}, {"atom": "Zr1", "bonds_angstrom": {"O125": 1.993, "O227": 2.087, "O251": 2.104, "O150": 2.108, "O108": 2.166, "O111": 2.305, "O95": 2.37}, "iao_charge": 1.63, "iao_charge_in_the_clean_stack": 1.67}, {"atom": "O223", "bonds_angstrom": {"Si174": 1.566, "Hf6": 2.0}, "bond_angles_degrees": [139.9], "iao_charge": -0.87, "iao_charge_in_the_clean_stack": -0.86}, {"atom": "Hf9", "bonds_angstrom": {"O262": 1.997, "O248": 2.062, "O230": 2.086, "O188": 2.204, "O102": 2.257, "O139": 2.273, "O112": 2.286}, "iao_charge": 1.62, "iao_charge_in_the_clean_stack": 1.64}, {"atom": "O91", "bonds_angstrom": {"Zr13": 1.957, "Hf20": 1.99}, "bond_angles_degrees": [128.9], "iao_charge": -0.76, "iao_charge_in_the_clean_stack": -0.78}, {"atom": "O123", "bonds_angstrom": {"Zr14": 1.994, "Hf16": 2.008, "Zr5": 2.188}, "bond_angles_degrees": [106.2, 111.7, 138.4], "iao_charge": -0.75, "iao_charge_in_the_clean_stack": -0.76}, {"atom": "Hf10", "bonds_angstrom": {"O143": 2.042, "O203": 2.065, "O95": 2.138, "O150": 2.157, "O216": 2.168, "O109": 2.237, "O114": 2.316}, "iao_charge": 1.62, "iao_charge_in_the_clean_stack": 1.65}, {"atom": "O125", "bonds_angstrom": {"Zr1": 1.993, "Zr15": 2.116, "Hf6": 2.122}, "bond_angles_degrees": [96.9, 109.3, 139.8], "iao_charge": -0.73, "iao_charge_in_the_clean_stack": -0.77}], "new_bonds_angstrom": {"Zr1–O95": 2.37, "Zr5–O262": 2.03, "Hf6–O125": 2.12, "Hf9–O262": 2.0, "Zr14–O262": 2.13, "Zr15–O95": 2.19, "Hf16–O123": 2.01}, "broken_bonds_angstrom": {"Zr1–O223": 3.65, "Hf9–O91": 2.94, "Hf9–O123": 4.35, "Hf10–O125": 3.23, "Zr14–O95": 4.0}, "largest_move_of_a_host_atom_angstrom": {"within 5 Å": 2.23, "beyond": 1.24}, "included_correction_for_periodic_images_eV": 0.06, "near_atoms_angstrom": {"O248": [-0.26, -0.09, -1.3], "O91": [0.12, 0.01, 1.54], "Hf9": [0.82, -1.75, -0.71], "Zr4": [-0.4, 2.11, -0.67], "O262": [-0.83, -2.29, 0.28], "O113": [-1.91, 1.42, 0.85], "O122": [1.45, 2.12, 0.19], "O112": [2.35, -0.82, 0.71], "Si170": [-1.67, -0.03, -2.14], "Zr13": [1.75, 1.0, 2.02], "Hf20": [-1.66, 0.05, 2.42], "O200": [-2.14, 1.46, -1.71], "O188": [2.45, -0.9, -1.93], "O208": [0.57, 2.09, -2.51], "O104": [-3.15, -0.79, 1.18], "O230": [-0.07, -2.56, -2.41], "O102": [1.4, -3.12, 0.98], "Zr5": [-2.81, -2.53, -0.1], "Hf6": [-3.71, 0.89, -0.23], "O109": [-0.87, 3.71, 0.69], "Zr14": [-0.39, -3.43, 2.03], "O139": [2.21, -3.37, -1.47], "O143": [-0.93, 3.89, -2.02], "Zr15": [-2.78, 3.2, 1.74], "O125": [-3.67, 3.01, -0.17], "O123": [-2.24, -3.92, 1.49], "O203": [-2.33, -4.18, -1.27], "O216": [0.18, -5.05, -1.61], "O223": [-4.89, 1.17, -1.82], "O114": [0.02, -5.34, 0.87], "Hf10": [-1.49, 5.34, -0.7], "Si174": [5.15, 1.99, -2.25], "O95": [-2.99, 5.18, 0.82], "O111": [4.82, 3.73, 0.9], "O227": [5.1, 3.51, -1.7], "O150": [-3.33, 5.18, -1.82], "Hf16": [-3.85, -4.82, 2.3], "Zr1": [-4.87, 4.57, -0.5], "O251": [-5.45, -5.06, -1.6], "O108": [-5.43, -5.33, 1.03]}}, "change of HSE06's formation energy in a cell of twice the area, eV": -0.11, "higher_forms_without_the_electronic_search": {"r²SCAN": [{"eV_higher": 0.06, "net_spin_moment_mu_B": 0, "new_bonds_angstrom": {"Zr1–O95": 2.46, "Zr4–O91": 2.3, "Zr5–O262": 2.06, "Hf6–O125": 2.13, "Hf9–O262": 2.0, "Zr14–O262": 2.14, "Zr15–O95": 2.15, "Hf16–O123": 2.0}, "broken_bonds_angstrom": {"Zr1–O223": 3.65, "Zr4–O143": 2.97, "Hf9–O91": 3.14, "Hf9–O123": 4.35, "Hf10–O125": 3.24, "Zr14–O95": 3.96}}, {"eV_higher": 0.09, "net_spin_moment_mu_B": 0, "new_bonds_angstrom": {"Zr1–O95": 2.55, "Zr4–O91": 2.27, "Zr5–O262": 2.1, "Hf6–O125": 2.18, "Hf9–O262": 2.02, "Zr14–O262": 2.12, "Zr15–O95": 2.15, "Hf16–O123": 1.99, "Hf29–O88": 2.76}, "broken_bonds_angstrom": {"Zr1–O223": 3.67, "Zr4–O143": 3.19, "Hf9–O91": 3.14, "Hf9–O123": 4.38, "Hf10–O125": 3.25, "Zr14–O95": 3.94, "Si171–O203": 2.84}}, {"eV_higher": 0.53, "net_spin_moment_mu_B": 0, "new_bonds_angstrom": {"Hf8–O87": 2.08, "Hf9–O262": 2.34, "Zr13–O262": 2.2, "Hf19–O91": 2.29, "Hf20–O262": 1.99, "Zr24–O91": 2.04, "Hf27–O86": 2.47}, "broken_bonds_angstrom": {"Hf8–O93": 3.35, "Hf9–O91": 5.02, "Hf10–O150": 2.97, "Hf20–O91": 2.96, "Zr24–O87": 4.21}}, {"eV_higher": 0.86, "net_spin_moment_mu_B": 0, "new_bonds_angstrom": {"Hf9–O262": 2.2, "Zr13–O262": 2.19, "Hf20–O262": 2.04, "Zr24–O91": 2.08, "Hf28–O87": 2.21}, "broken_bonds_angstrom": {"Hf9–O91": 4.54, "Zr13–O64": 2.92}}, {"eV_higher": 1.11, "net_spin_moment_mu_B": 0, "new_bonds_angstrom": {"Zr4–O91": 2.16, "Hf9–O262": 2.19, "Zr14–O262": 2.13, "Hf20–O262": 2.01}, "broken_bonds_angstrom": {"Hf9–O91": 3.44, "Hf10–O150": 3.23}}]}}], "agreement_of_the_functionals": {"formation_energies_of_one_sign": "3 of 5"}, "run_times": ["r²SCAN relaxation in our DFT code, 28 runs (261 to 262 atoms): 148 to 1,527 s each on 16 vCPUs (AMD EPYC, Intel Xeon, Intel Xeon 6975P-C).", "search of the defect's forms with the learned potential PET-MAD, 2 runs (262 atoms): 301 to 441 s each on 16 vCPUs (Intel Xeon).", "r²SCAN single point with a search for lower states in our DFT code, 6 runs (261 to 262 atoms): 239 to 721 s each on 16 vCPUs (AMD EPYC, AMD EPYC 9755, Intel Xeon).", "r²SCAN rough single points on the proposed forms in our DFT code, 8 runs (262 atoms): 187 to 416 s each on 16 vCPUs (AMD EPYC, AMD EPYC 9755, Intel Xeon, Intel Xeon 6975P-C).", "relaxations with a learned potential, and not DFT, 10 runs (262 atoms): 10 to 22 s each on one shared H100.", "r²SCAN relaxation in our DFT code, 14 runs (261 to 262 atoms): 13 to 48 s each on one H100.", "r²SCAN single point with a search for lower states in our DFT code, 2 runs (262 atoms): 18 s each on one H100.", "HSE06 relaxation in our DFT code, 2 runs (261 to 262 atoms): 552 to 1,038 s each on 16 vCPUs (AMD EPYC, AMD EPYC 9755).", "HSE06 single point with a search for lower states in our DFT code (261 atoms): 51 s on one H200.", "HSE06 relaxation in our DFT code, 12 runs (262 to 523 atoms): 20 to 162 s each on one H100.", "HSE06 relaxation in our DFT code, 2 runs (262 atoms): 860 to 1,675 s each on 32 vCPUs (Intel Xeon).", "HSE06 single point with a search for lower states in our DFT code, 5 runs (262 atoms): 1,249 to 3,284 s each on 32 vCPUs (AMD EPYC, Intel Xeon).", "HISS single point with a search for lower states in our DFT code, 6 runs (261 to 262 atoms): 70 to 97 s each on one H100.", "TASK single point with a search for lower states in our DFT code, 5 runs (262 atoms): 17 to 18 s each on one H100.", "TASK single point with a search for lower states in our DFT code (261 atoms): 261 s on 16 vCPUs (AMD EPYC).", "HSE06 single point with a search for lower states in our DFT code, 4 runs (262 atoms): 53 to 147 s each on one H100.", "HSE06 relaxation in our DFT code (522 atoms): 51 s on one H200."]}